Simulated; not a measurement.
{"formula": "BaTiO3", "space_group": "C222_1", "property": "point defect", "of": {"defect": "Cl on O's site", "site": ["O", "4b", 0, 0.5208, 0.25]}, "method": {"name": "HSE06 supercell at one k-point, with the atoms held where r²SCAN left them after a search in PBEsol, and corrected for its size", "program": "VASP 6.6.1, with our DFT code for the band gap and the permittivities, and pydefect 0.10.1 for the correction"}, "notes": ["Only the nearest neighbours are listed, so longer bonds may be left out.", "In such a compound of Ti, HSE06's gap may be too wide as well as too narrow, and the levels' depths err with it.", "The remaining notes are on the crystal's structure and ground state.", "The crystal lies 6 meV per atom above another structure of this formula, a measured one (COD 9016624) in space group R3m.", "A real form can lie above another if it is made at high pressure or temperature. DFT can also misrank two forms, as r²SCAN puts rutile above anatase, and hcp Co above bcc.", "The gap in r²SCAN is typically 20 to 30% too narrow, by our tests."], "caution": "Some of these results are doubtful; see the notes after them.", "structure": {"cell": {"a": 5.764, "b": 9.914, "c": 13.987}, "sites": [["Ba", "4b", 0, 0.0009, 0.25], ["Ba", "8c", 0.0146, 0.3343, 0.0966], ["Ti", "4a", 0.0271, 0, 0], ["Ti", "8c", 0.0237, 0.3314, 0.8461], ["O", "4b", 0, 0.5208, 0.25], ["O", "8c", 0.0004, 0.1644, 0.9196], ["O", "8c", 0.2244, 0.2557, 0.7532], ["O", "8c", 0.2473, 0.0822, 0.0806], ["O", "8c", 0.2489, 0.0844, 0.4191]], "relaxed_in": "r²SCAN", "starting_structure": "a calculated one from the Materials Project"}, "values": {"host_band_gap_eV": 3.6, "stable_charges": [1, 0], "further_charges_may_be_stable": true, "transition_levels": [{"charges": "+1/0", "above_valence_band_eV": null, "below_conduction_band_eV": null}]}, "ground_state": {"method": "r²SCAN", "program": "our DFT code", "energy_above_hull_meV_per_atom": 6, "magnetic_order": "none"}, "notes_on_the_results": {"notes": ["Charges from +1 to −1 were calculated, in a supercell of 90 atoms whose images lie 9.9 Å apart. There, at one mean-value k-point, away from Γ, VASP relaxed nine defect structures with PBEsol, and then, with r²SCAN, the best at each charge that the defect held. A relaxation stops, often at its first step in the second functional, once it is predicted to gain under 4 meV more in the first or 8 meV in the second, and that gain is counted. One that runs out of steps may have up to 50 meV left. The size correction (after Kumagai and Oba) uses a static permittivity taken as 29 to over 200 by axis. In our DFT code's perturbation theory with r²SCAN a polar vibration is too near zero in frequency to fix the permittivity, and that vibration is taken as real and very soft. Of three sites it is on the one that is lowest at a charge of +1, by 0.46 and 0.56 eV in PBEsol. Its other charges were started only there, and on another site its levels may differ. Of the five sites that O has, only three were calculated.", "VASP then ran HSE06 on two of the defect's structures and on the perfect cell, with the atoms held. Those are the states that were stable in r²SCAN or might become so, and the hybrid hasn't tested any other charge. The valence-band top is the perfect cell's highest level, moved by r²SCAN's step from its k-point to the true top, and the gap of 3.6 eV is HSE06's by our DFT code.", "A carrier is widely spread in the hybrid. In so small a cell its exchange with itself and the size correction then make its level too deep, so that isn't settled.", "As the Fermi level rises through the gap, the defect's charge goes from +1 to 0. (+1/0) isn't settled, and came out 3.41 eV above the valence-band top and 0.19 eV below the conduction-band bottom. No negative state was found to be stable in the gap (but no starting structure put a second electron into the first one's distortion).", "Counting from the valence-band top, the study from r²SCAN's energies, in the same gap, has (+1/0) at 3.39 eV. That study's energy at a charge of 0 isn't plain r²SCAN's, whose self-interaction tends to spread a carrier. The trapped electron's energy is taken from its orbital, as calculated in the same structure without that carrier. Not all of that study's levels are settled.", "At a charge of +1, it has 2 Ti at 2.49 Å, 4 Ba at 2.81 to 3.00 Å and 8 O at 2.85 to 3.01 Å, where O had 2 Ti at 1.99 Å, 6 O at 2.57 to 2.85 Å and 4 Ba at 2.83 to 2.89 Å, and lies 0.4 Å off the site. At a charge of 0, with one unpaired electron and 34% of the atoms' spin on one Ti, it has 2 Ti at 2.49 Å, 4 Ba at 2.83 to 3.01 Å and 8 O at 2.84 to 3.01 Å, where O had 2 Ti at 1.99 Å, 6 O at 2.57 to 2.85 Å and 4 Ba at 2.83 to 2.89 Å, and lies 0.4 Å off the site.", "At a charge of 0 a carrier has a wide orbital, which in so small a cell gains up to 0.11 eV too much by exchange with itself, so it may be bound that much less.", "At a charge of −1 the extra electrons spread widely from each of the search's usual starting structures that settled in PBEsol, whose conduction band lies too low. So two distorted starting structures were relaxed again at a k-point where that band lies 0.19 eV higher. None gave a settled structure with those electrons localised in the gap. A DX centre isn't ruled out."], "on_the_method": {"known_error": "Twenty donors' levels were 0.13 eV from measured ones on average, but the eight deeper than 0.1 eV were 0.3 off and the worst 1.2."}}, "run_times": {"this_property": ["Our DFT code, r²SCAN single point (30 atoms, 24 k-points): 22 s on 4 vCPUs (AMD EPYC).", "Our DFT code, HSE06 single point (30 atoms, 32 k-points): 3.1 min on 16 vCPUs (AMD EPYC).", "Our DFT code, r²SCAN single point with band energies (30 atoms, 75 k-points, bands at 4 k-points): 14 s on 16 vCPUs (AMD EPYC).", "Our DFT code, r²SCAN DFPT Γ-point phonons, permittivity and Born charges with their ground state (30 atoms, 48 k-points, further k-points of its own for the field's response): 2.5 min on 16 vCPUs (AMD EPYC).", "Our DFT code, r²SCAN DFPT Γ-point phonons with their ground state (30 atoms, 192 k-points): 8.7 min on 16 vCPUs (AMD EPYC).", "pydefect, finite-size charge corrections, 12 runs: 2 to 4 s each on 4 vCPUs (Intel Xeon), summing to 38 s.", "Its runs, timed or not, include those on the perfect crystal, and the semilocal search for the defect's structures."]}}